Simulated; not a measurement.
{"formula": "HoPtIn", "space_group": "P-62m", "property": "surface energy and work function", "of": {"face": "(0 0 0 1)", "terminations": ["Pt2In3, with Ho3Pt at 1.91 Å beneath it as cut", "Ho3Pt, with Pt2In3 at 1.91 Å beneath it as cut"]}, "method": {"name": "r²SCAN on a slab", "program": "our DFT code", "known_error": "In our r²SCAN tests, work functions were 0.2 eV too low on average and up to 0.7 (37 faces of 16 crystals), and five elements' mean surface energies within 21% of measurement; compounds' are untested."}, "notes": ["The surface stress is rough: in our test on one face of a metal, it went from 0.8 to 1.9 N/m with the mesh and the thickness.", "The cut breaks 17.9 Ho–In (3.17 to 3.32 Å), 12.0 Ho–Pt (3.00 Å) and 6.0 Pt–In (2.76 Å) bonds per nm², for the two new faces together.", "The slab's two sides differ, so its energy and stress are their means, and any pair of numbers is in the order of the terminations.", "The slab is bare and stoichiometric. A learned potential (PET-OMat) chose its cut and starting positions, from which r²SCAN relaxed it, with its middle held. A reconstruction may have been missed, and no other thickness was tried.", "The values leave out spin–orbit coupling.", "The remaining notes are on the crystal's structure and ground state.", "Ho is calculated as trivalent, with its 4f electrons held in the core, so their moment and levels are left out. Its PAW file is pslibrary's, regenerated with an added f projector that was set by agreement with VASP.", "The ground state's values with spin–orbit coupling are our DFT code's without it, plus the changes that VASP finds in r²SCAN, since our DFT code can't add it with our PAW files that hold 4f electrons in the core."], "caution": "The crystal's structure or ground state is in some doubt; see the notes after the results.", "structure": {"cell": {"a": 7.611, "c": 3.823}, "sites": [["Ho", "3f", 0.4059, 0, 0], ["Pt", "1a", 0, 0, 0], ["Pt", "2d", "1/3", "2/3", 0.5], ["In", "3g", 0.7389, 0, 0.5]], "relaxed_in": "r²SCAN", "starting_structure": "a calculated one from the Materials Project", "slab": {"atoms": 27, "thickness_A": 11.5, "surface_cell": {"a": 7.61, "b": 7.61, "gamma": 120.0}}}, "values": {"mean_surface_energy_J_per_m2": 1.4, "work_function_eV": [4.1, 3.12], "mean_tensile_surface_stress_averaged_over_directions_N_per_m": 1.1, "outer_atoms_move_out_from_slab_middle_A": [{"Pt": -0.26, "In": 0.07}, {"Ho": -0.14, "Pt": -0.04}]}, "ground_state": {"method": "r²SCAN", "program": "our DFT code", "energy_above_hull_meV_per_atom": 0, "magnetic_order_without_4f_moments": "none"}, "notes_on_the_results": {"notes": ["The remaining notes are on the crystal's structure and ground state.", "Learned potentials relaxed some other structures of this formula and put them higher, and DFT didn't calculate them, so one may still be lower."]}, "run_times": {"this_property": ["The learned potential PET-OMat, first guess at the structure, which DFT may not use (9 atoms): 11 s on 4 vCPUs (AMD EPYC).", "The learned potential PET-OMat, screening and relaxations of candidate slabs, 3 runs (at most 112 atoms): from 31 s (1 face) to 2.7 min (11 faces) on 16 vCPUs (AMD EPYC), summing to 4.5 min.", "Our DFT code, r²SCAN relaxation in a fixed cell, 3 runs (cell with vacuum): from 38 s (36 atoms, 25 k-points, 4 steps) to 58 s (27 atoms, 25 k-points, 4 steps) on 16 vCPUs, summing to 2.5 min.", "Our DFT code, r²SCAN single point, 4 runs: from 51 s (9 atoms, 1,088 k-points) to 2.7 min (36 atoms, 49 k-points, cell with vacuum) on 4 vCPUs, summing to 7.3 min.", "Our DFT code, r²SCAN single point, 2 runs (cell with vacuum): 60 s (18 atoms, 120 k-points) and 83 s (27 atoms, 64 k-points) on 16 vCPUs (Intel Xeon).", "Together these used 3.0 vCPU-hours.", "These runs were for 3 cuts of its faces together."]}}